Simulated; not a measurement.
{"formula": "Ba2La3Cr3Ti2O15", "space_group": "Cmmm", "property": "magnetic ordering temperature, exchange couplings and magnons", "method": {"name": "r²SCAN linear response, with a classical Monte Carlo", "program": "The DFT code and UppASD 6.0.2", "known_error": "On insulators it came within a fifth of the measured ordering temperature for 10 of 16 in our first test, but within a quarter for only 3 of 11 in a second, where it gave 0.5 to 5 times the measured one."}, "notes": ["The spins are turned slightly, with all the electrons free to relax, and the energy is mapped on E = −Σ J e·e over pairs of unit vectors, so a positive J favours parallel spins.", "The magnons are from linear spin-wave theory without anisotropy.", "The response is on a k-mesh of 48 points, with 512 empty bands and a smearing of 0.05 eV.", "The response leaves out the U with which the crystal was relaxed.", "The Curie–Weiss temperature is much rougher than an ordering temperature, and can have the wrong sign where couplings compete.", "A coupling's neighbours are the number of such pairs that an atom of its first site has, on average.", "With the same couplings, quantum spins S would have mean-field and Curie–Weiss temperatures (S + 1)/S times as large as these classical ones.", "For Cr, Mn, Fe and Ni, r²SCAN's couplings are about 1.1 to 1.7 times too strong (judging by Alaei et al., arXiv:2504.15764). Classical spins order too low, which partly hides that in the temperature.", "An element's sites are numbered as they come in the structure.", "The remaining notes are on the crystal's structure and ground state.", "In our tests on oxides, the gap in r²SCAN with a U missed measured ones by 0.5 eV on average, and was about as often too wide as too narrow.", "r²SCAN+U can choose the wrong magnetic order, or give one to a crystal that really has none."], "caution": "Some of these results are doubtful; see the notes after them.", "structure": {"cell": {"a": 5.577, "b": 27.626, "c": 3.926}, "sites": [["Ba", "4i", 0, 0.1979, 0], ["La", "2a", 0, 0, 0], ["La", "4i", 0, 0.403, 0], ["Cr", "2c", 0.5, 0, 0.5], ["Cr", "4j", 0, 0.0983, 0.5], ["Ti", "4j", 0, 0.3018, 0.5], ["O", "2b", 0.5, 0, 0], ["O", "4f", 0.25, 0.25, 0.5], ["O", "4i", 0, 0.095, 0], ["O", "4i", 0, 0.3038, 0], ["O", "8q", 0.2366, 0.3532, 0.5], ["O", "8q", 0.2494, 0.4508, 0.5]], "relaxed_in": "r²SCAN+U (U = 1 eV on Cr and 1.4 eV on Ti)", "starting_structure": "a calculated one from the Materials Project"}, "values": {"neel_temperature_K": 207, "mean_field_temperature_K": 409, "curie_weiss_temperature_K": -454, "model_keeps_the_order": true, "magnon_bandwidth_meV": 86, "fastest_magnon_speed_km_per_s": 28, "slowest_magnon_speed_km_per_s": 5.8, "mean_spins_with_what_they_induce_μB": {"Cr1": 2.91, "Cr2": 2.92}, "chief_couplings": [{"pair": "Cr1–Cr2", "distance_Å": 3.89, "neighbours": 4, "spins": "opposed", "J_meV": -23.2}, {"pair": "Cr1–Cr2", "distance_Å": 5.53, "neighbours": 8, "spins": "parallel", "J_meV": -0.6}, {"pair": "Cr1–Cr1", "distance_Å": 3.93, "neighbours": 2, "spins": "opposed", "J_meV": -20.5}, {"pair": "Cr2–Cr2", "distance_Å": 3.93, "neighbours": 2, "spins": "opposed", "J_meV": -25.8}, {"pair": "Cr2–Cr2", "distance_Å": 5.58, "neighbours": 2, "spins": "parallel", "J_meV": -2.3}, {"pair": "Cr2–Cr2", "distance_Å": 8.83, "neighbours": 2, "spins": "opposed", "J_meV": -0.15}]}, "ground_state": {"method": "r²SCAN+U", "program": "dft", "energy_above_hull_meV_per_atom": 22, "magnetic_order": "antiferromagnetic"}, "notes_on_the_results": {"notes": ["In this calculation it is an insulator.", "All of one atom's couplings add up to: Cr1 +127, Cr2 +91.4 meV. In such a sum each counts as positive where it favours this order. The model fades them out between 7 and 14 Å, and each sum is of the faded ones, though the chief couplings are given whole. In the model, parallel spins lie 110 meV per spin above this order, with the structure held.", "In the model this order is stable against every small turn, so no spiral, canting or other order lies lower.", "In one direction its order has next to no stiffness, since its layers or chains are hardly coupled or since couplings cancel, and a lone layer or chain of such spins never quite orders. So the Monte Carlo's figure is only an estimate: the temperature at which the order spreads across the finite sample that was simulated, or across one of its layers. Whether and where the real crystal orders would depend on its anisotropy and on quantum fluctuations, which are left out."]}, "run_times": {"this_property": ["r²SCAN single point (50 atoms, 25 k-points, spin-polarised, light settings): 26 s on 16 vCPUs (Intel Xeon).", "r²SCAN single point with exchange couplings (50 atoms, 48 k-points, spin-polarised): 12 min on 32 vCPUs (AMD EPYC).", "UppASD, classical Heisenberg Monte Carlo temperature scan with the model's ground state and spin waves (6 spins and 308 couplings per cell, supercells of some thousands of spins): 36 s on 16 vCPUs (AMD EPYC).", "Together these used 6.7 vCPU-hours."]}}